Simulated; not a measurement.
{"material": "amorphous Zr₀.₉Sr₀.₁O₁.₉ on monolayer MoTe₂", "family": "amorphous insulators on monolayer channels", "design": {"channel": "MoTe2", "host": "Zr", "guest": "Sr", "share": 0.1, "nitrogen": 0}, "what": "one periodic stack of amorphous Zr₀.₉Sr₀.₁O₁.₉ and monolayer MoTe₂, with two interfaces", "formula": "Mo12Sr5Zr42H8O93Te24", "method": "A stack is periodic, with one perfect trigonal prismatic sheet of 12 formula units between the two faces of a film of the insulator. The film was melted and quenched alone by the learned potential PET-MAD, with every mass set to 25 u, and four hydrogens on each face, which extra anions balance (two H₂O in an oxide). Restraints kept it within 21 Å, the anions apart, and each hydrogen on an anion near its face. That potential, with D3's dispersion, laid the sheet on the film and set the stack's height. Then r²SCAN+rVV10 relaxed its atoms for up to about eight steps at Γ, and r²SCAN at one other k-point lined up the sheet and the film's middle by the potentials at their atoms. The insulator's edges are medians over 6 cells of the glass alone, which PET-MAD quenched and r²SCAN relaxed. They are from PBE0 with 1/ε∞ of exact exchange, in one snapshot of PET-MAD's zero-point and 300 K vibrations. The sheet is cut from the 2H crystal, as r²SCAN+rVV10 relaxes that. Its edges are the free sheet's in HSE06, each moved as spin–orbit coupling moves r²SCAN's. The code is our DFT code, but for the crystal, the spin–orbit shifts and the glass's ε∞, which are VASP's.", "check_against_measurements": {"summary": "This method failed its check, against 20 barriers for holes by photoemission on MoS₂ and WS₂ of one or more layers. A change of insulator was 1.31 eV off (root mean square), where 0.5 was allowed and predicting no change gives 1.28. The values were 1.0 eV off, and the worst, one each of TiO₂ and ZnO, 2.5 eV. Three changes of channel on silica were 0.95 eV off, against 0.57. Six conduction edges by internal photoemission were from 0.4 eV too low to 1.4 eV too high. These figures are from before hydrogen was tethered to the anions in the melt. The channel's gap, which the barrier for electrons subtracts, is unchecked, as are the density, the permittivity and the bonds.", "properties": {}}, "caveats": ["The barriers rest on the dipoles of the film's faces, which the potential and the assumed amount of hydrogen set, and the standard errors leave that out. The potential feels no long-range field, and nothing keeps a film unpolarised. So a stack's barriers are for the film's middle, between faces whose own can differ by 2 eV. An insulator that is grown on a sheet may meet it quite differently, and its screening of the sheet's gap isn't included.", "A stack has a gap if r²SCAN gives it over 0.3 eV at its one k-point. The others are averaged in, and the mean is unsound if they are the majority.", "By our own rule, a cell is partly crystallised if its cations' strongest Bragg peak is over half a perfect crystal's. Glassy ones have 0.15 to 0.4 of it, and some lie between.", "The hybrid's gaps of these glasses can miss those of real films by about 2 eV either way. Silica's is 9.9 eV against a measured 8.9 (Afanas'ev and Stesmans, 2000).", "The quick quench leaves defects in some films, such as molecules of water, or silicon with under four anions."], "this_stack": {"electron_barrier_ev": 1.722, "hole_barrier_ev": 2.479, "r2scan_gap_at_one_k_point_ev": 1.524}, "mean_of_all_stacks": {"electron_barrier_ev": 1.732, "hole_barrier_ev": 2.469, "percent_with_a_gap": 100.0}, "partly_crystallised": false, "strongest_bragg_peak_of_the_cations": 0.23, "closest_pair_across_without_hydrogen": {"atoms": "Te–O", "angstrom": 3.08}, "hydrogens_on_no_anion": 0, "oxygens_with_two_or_more_hydrogens": 0, "quench_ps": 14.4, "structure_from_learned_potential": {"lattice_angstrom": [[12.271, 0.0, 0.0], [-6.135, 10.627, 0.0], [0.0, 0.0, 25.888]], "sites_fractional": [["Mo", 0.1471, 0.6702, 0.0598], ["Te", 0.8147, 0.3351, 0.9896], ["Te", 0.8126, 0.3366, 0.1285], ["Mo", 0.3136, 0.0027, 0.0588], ["Te", 0.9822, 0.6703, 0.9894], ["Te", 0.979, 0.6689, 0.1288], ["Mo", 0.1462, 0.1688, 0.06], ["Te", 0.8154, 0.8384, 0.989], ["Te", 0.8136, 0.8356, 0.128], ["Mo", 0.3142, 0.5049, 0.0608], ["Te", 0.9802, 0.1698, 0.9903], ["Te", 0.9801, 0.1693, 0.1292], ["Mo", 0.4805, 0.8367, 0.0594], ["Te", 0.1474, 0.5031, 0.9909], ["Te", 0.1469, 0.5037, 0.1297], ["Mo", 0.4766, 0.3326, 0.0579], ["Te", 0.1478, 0.0042, 0.9895], ["Te", 0.1473, 0.0018, 0.1289], ["Mo", 0.6472, 0.6723, 0.0575], ["Te", 0.3101, 0.3383, 0.9915], ["Te", 0.314, 0.3354, 0.1289], ["Mo", 0.8139, 0.0032, 0.0594], ["Te", 0.4782, 0.6694, 0.9895], ["Te", 0.4832, 0.6717, 0.1289], ["Mo", 0.6468, 0.1695, 0.059], ["Te", 0.3137, 0.8357, 0.9898], ["Te", 0.3143, 0.8372, 0.1287], ["Mo", 0.8155, 0.503, 0.0579], ["Te", 0.4807, 0.1678, 0.9891], ["Te", 0.4793, 0.1686, 0.1278], ["Mo", 0.9808, 0.8363, 0.0589], ["Te", 0.6462, 0.5017, 0.9887], ["Te", 0.6444, 0.502, 0.1236], ["Mo", 0.9805, 0.3364, 0.06], ["Te", 0.6474, 0.0027, 0.9897], ["Te", 0.6472, 0.0036, 0.1286], ["O", 0.8512, 0.8773, 0.4001], ["O", 0.0716, 0.0308, 0.7156], ["Sr", 0.8068, 0.2681, 0.7526], ["Zr", 0.6798, 0.7123, 0.7504], ["O", 0.2433, 0.9896, 0.8396], ["Zr", 0.4074, 0.0664, 0.2964], ["O", 0.2472, 0.5875, 0.4814], ["O", 0.1445, 0.9086, 0.6468], ["O", 0.2348, 0.7564, 0.5706], ["O", 0.9476, 0.3703, 0.4507], ["Zr", 0.1836, 0.562, 0.5584], ["Zr", 0.9826, 0.8381, 0.6921], ["Zr", 0.2701, 0.1286, 0.7106], ["O", 0.8523, 0.122, 0.5652], ["Zr", 0.6022, 0.3621, 0.2897], ["Zr", 0.228, 0.8611, 0.7878], ["O", 0.2823, 0.233, 0.7776], ["O", 0.3074, 0.5575, 0.6973], ["O", 0.3679, 0.2586, 0.8901], ["Sr", 0.5232, 0.0402, 0.689], ["O", 0.2856, 0.1355, 0.282], ["O", 0.0272, 0.8831, 0.4574], ["O", 0.3314, 0.8898, 0.2733], ["O", 0.4757, 0.1506, 0.5465], ["O", 0.1859, 0.3088, 0.6984], ["Zr", 0.9084, 0.7387, 0.4128], ["O", 0.0139, 0.3714, 0.5568], ["Zr", 0.5051, 0.8958, 0.3896], ["O", 0.6293, 0.6788, 0.2919], ["O", 0.9324, 0.8593, 0.608], ["O", 0.7529, 0.0095, 0.8607], ["O", 0.5339, 0.9383, 0.5317], ["Zr", 0.3812, 0.7069, 0.7523], ["Zr", 0.1249, 0.0162, 0.587], ["Zr", 0.3573, 0.194, 0.5041], ["O", 0.0905, 0.6702, 0.8196], ["O", 0.5012, 0.2463, 0.3497], ["O", 0.856, 0.0897, 0.4484], ["Zr", 0.1245, 0.4374, 0.6789], ["O", 0.3694, 0.9564, 0.6191], ["O", 0.3862, 0.6623, 0.5731], ["O", 0.4829, 0.7748, 0.4491], ["O", 0.7108, 0.4669, 0.5199], ["Zr", 0.5401, 0.7649, 0.5233], ["O", 0.0376, 0.5817, 0.5202], ["Zr", 0.0011, 0.0435, 0.4493], ["O", 0.2153, 0.3989, 0.5951], ["O", 0.1223, 0.5304, 0.3965], ["O", 0.0454, 0.8007, 0.7582], ["O", 0.4721, 0.3578, 0.5563], ["O", 0.5676, 0.519, 0.7563], ["O", 0.2685, 0.9695, 0.3565], ["O", 0.9931, 0.0277, 0.5305], ["O", 0.096, 0.7691, 0.3946], ["O", 0.5436, 0.2077, 0.2512], ["O", 0.4977, 0.6054, 0.3892], ["Zr", 0.3699, 0.9404, 0.5432], ["Zr", 0.1891, 0.7862, 0.3214], ["O", 0.7181, 0.628, 0.4277], ["Sr", 0.8316, 0.6153, 0.6055], ["O", 0.6179, 0.0561, 0.4351], ["Zr", 0.0678, 0.3233, 0.411], ["Zr", 0.8418, 0.2676, 0.601], ["O", 0.79, 0.7109, 0.695], ["O", 0.4189, 0.311, 0.6949], ["Zr", 0.67, 0.7257, 0.3665], ["O", 0.2534, 0.4156, 0.3946], ["Zr", 0.2155, 0.949, 0.4335], ["O", 0.7263, 0.9009, 0.5176], ["O", 0.5526, 0.7674, 0.813], ["O", 0.6017, 0.2475, 0.7325], ["O", 0.4033, 0.7942, 0.6736], ["O", 0.5277, 0.0535, 0.35], ["Zr", 0.3483, 0.3414, 0.6127], ["O", 0.3151, 0.0011, 0.7328], ["Zr", 0.5813, 0.9566, 0.8292], ["Zr", 0.8917, 0.0211, 0.8203], ["O", 0.0408, 0.1196, 0.6179], ["Zr", 0.2321, 0.1423, 0.8443], ["O", 0.7743, 0.4378, 0.3238], ["O", 0.2093, 0.1142, 0.4438], ["O", 0.926, 0.1462, 0.7653], ["Zr", 0.0004, 0.6072, 0.7425], ["O", 0.4729, 0.324, 0.4486], ["O", 0.7364, 0.2375, 0.5249], ["Zr", 0.4739, 0.6846, 0.6413], ["O", 0.0496, 0.1565, 0.3818], ["O", 0.3824, 0.8407, 0.8024], ["Zr", 0.7219, 0.0657, 0.498], ["O", 0.6407, 0.0426, 0.7664], ["O", 0.0337, 0.4612, 0.7378], ["O", 0.9298, 0.2959, 0.3544], ["O", 0.836, 0.4243, 0.5833], ["O", 0.2307, 0.9982, 0.5305], ["O", 0.9205, 0.5741, 0.4368], ["Zr", 0.068, 0.2353, 0.5526], ["O", 0.2109, 0.7232, 0.729], ["Zr", 0.9808, 0.1281, 0.6924], ["O", 0.054, 0.0877, 0.8583], ["O", 0.7298, 0.3385, 0.4249], ["Zr", 0.8274, 0.9421, 0.5897], ["Zr", 0.5924, 0.4972, 0.4763], ["O", 0.0887, 0.2457, 0.477], ["Zr", 0.9008, 0.6269, 0.2871], ["O", 0.8131, 0.4872, 0.7438], ["Zr", 0.5626, 0.1888, 0.4113], ["O", 0.5223, 0.0455, 0.8764], ["O", 0.5374, 0.6021, 0.509], ["O", 0.3307, 0.7465, 0.3677], ["O", 0.0005, 0.6794, 0.671], ["O", 0.8418, 0.7033, 0.3384], ["Sr", 0.3017, 0.2588, 0.3637], ["O", 0.6473, 0.4254, 0.6376], ["O", 0.4048, 0.0781, 0.4531], ["O", 0.061, 0.7818, 0.2723], ["O", 0.23, 0.2141, 0.5493], ["O", 0.6329, 0.8715, 0.3559], ["Sr", 0.8306, 0.0683, 0.3555], ["O", 0.7367, 0.5277, 0.2409], ["Zr", 0.9026, 0.4342, 0.376], ["Zr", 0.3667, 0.4372, 0.7328], ["O", 0.8236, 0.853, 0.7878], ["Zr", 0.3344, 0.6002, 0.4101], ["O", 0.6358, 0.7879, 0.6019], ["O", 0.554, 0.74, 0.7158], ["O", 0.3536, 0.5466, 0.788], ["O", 0.4743, 0.4189, 0.2904], ["O", 0.2619, 0.8305, 0.4713], ["O", 0.8219, 0.9902, 0.6648], ["Zr", 0.6227, 0.3095, 0.5769], ["O", 0.6681, 0.2035, 0.6273], ["Zr", 0.6277, 0.4067, 0.7141], ["O", 0.0166, 0.5839, 0.3226], ["Zr", 0.2283, 0.7874, 0.6477], ["O", 0.4519, 0.5088, 0.6525], ["O", 0.2729, 0.1524, 0.6332], ["O", 0.9442, 0.2728, 0.6656], ["Zr", 0.1219, 0.6503, 0.4512], ["Zr", 0.86, 0.425, 0.4986], ["O", 0.1421, 0.5771, 0.634], ["H", 0.6832, 0.6729, 0.2667], ["H", 0.5035, 0.5089, 0.2894], ["H", 0.7118, 0.5383, 0.2065], ["H", 0.3037, 0.189, 0.2523], ["H", 0.5033, 0.6971, 0.8357], ["H", 0.4447, 0.0462, 0.8727], ["H", 0.451, 0.3298, 0.892], ["H", 0.123, 0.6213, 0.8355]]}, "structure_after_r2scan": {"lattice_angstrom": [[12.271, 0.0, 0.0], [-6.135, 10.627, 0.0], [0.0, 0.0, 25.888]], "sites_fractional": [["Mo", 0.1213, 0.676, 0.0579], ["Te", 0.7873, 0.3378, 0.9874], ["Te", 0.7873, 0.3405, 0.128], ["Mo", 0.2897, 0.0051, 0.0575], ["Te", 0.9554, 0.6735, 0.9872], ["Te", 0.9536, 0.6726, 0.1272], ["Mo", 0.12, 0.1757, 0.058], ["Te", 0.7888, 0.8417, 0.9869], ["Te", 0.7876, 0.8385, 0.1275], ["Mo", 0.2902, 0.5079, 0.0586], ["Te", 0.9533, 0.1728, 0.9879], ["Te", 0.9538, 0.173, 0.1281], ["Mo", 0.4518, 0.8379, 0.0581], ["Te", 0.1209, 0.5065, 0.9897], ["Te", 0.1205, 0.5071, 0.1268], ["Mo", 0.4479, 0.334, 0.0567], ["Te", 0.1223, 0.0079, 0.989], ["Te", 0.121, 0.0059, 0.1261], ["Mo", 0.6212, 0.6778, 0.0565], ["Te", 0.2843, 0.3415, 0.9884], ["Te", 0.2871, 0.3392, 0.128], ["Mo", 0.79, 0.0059, 0.0582], ["Te", 0.453, 0.6739, 0.9875], ["Te", 0.4561, 0.6747, 0.1279], ["Mo", 0.6214, 0.1751, 0.0583], ["Te", 0.2879, 0.8393, 0.9874], ["Te", 0.2875, 0.8399, 0.1282], ["Mo", 0.7908, 0.5057, 0.0567], ["Te", 0.4554, 0.171, 0.9878], ["Te", 0.4525, 0.1719, 0.1273], ["Mo", 0.9519, 0.8374, 0.0572], ["Te", 0.6193, 0.5051, 0.9886], ["Te", 0.6184, 0.5056, 0.1225], ["Mo", 0.9513, 0.3373, 0.0581], ["Te", 0.6219, 0.0061, 0.9896], ["Te", 0.6209, 0.0063, 0.1271], ["O", 0.8614, 0.8753, 0.3978], ["O", 0.0781, 0.0319, 0.7171], ["Sr", 0.8135, 0.2697, 0.7542], ["Zr", 0.6852, 0.7128, 0.7516], ["O", 0.2482, 0.9935, 0.8393], ["Zr", 0.4172, 0.0624, 0.2966], ["O", 0.2559, 0.5845, 0.4813], ["O", 0.1513, 0.9109, 0.6481], ["O", 0.2399, 0.757, 0.5711], ["O", 0.9513, 0.3647, 0.4504], ["Zr", 0.1902, 0.5631, 0.5591], ["Zr", 0.9886, 0.839, 0.6932], ["Zr", 0.2761, 0.1277, 0.7105], ["O", 0.8593, 0.1224, 0.5658], ["Zr", 0.6101, 0.3582, 0.2881], ["Zr", 0.2348, 0.8631, 0.789], ["O", 0.2899, 0.2364, 0.7769], ["O", 0.3132, 0.5561, 0.6977], ["O", 0.3707, 0.2649, 0.8901], ["Sr", 0.532, 0.0417, 0.6887], ["O", 0.2938, 0.1298, 0.2822], ["O", 0.0355, 0.8825, 0.4574], ["O", 0.3396, 0.8836, 0.275], ["O", 0.4827, 0.1498, 0.5459], ["O", 0.1898, 0.3069, 0.699], ["Zr", 0.9197, 0.7379, 0.4122], ["O", 0.0222, 0.3724, 0.5577], ["Zr", 0.5093, 0.8922, 0.3921], ["O", 0.6275, 0.672, 0.2961], ["O", 0.939, 0.8572, 0.6079], ["O", 0.7569, 0.0118, 0.8616], ["O", 0.5418, 0.9381, 0.5328], ["Zr", 0.3857, 0.7059, 0.7528], ["Zr", 0.1314, 0.0152, 0.5868], ["Zr", 0.3643, 0.1942, 0.5038], ["O", 0.0947, 0.6707, 0.8203], ["O", 0.5097, 0.2415, 0.3485], ["O", 0.8598, 0.0836, 0.4473], ["Zr", 0.1309, 0.4364, 0.6786], ["O", 0.376, 0.9567, 0.6199], ["O", 0.3921, 0.6632, 0.5739], ["O", 0.4926, 0.771, 0.4508], ["O", 0.7129, 0.4627, 0.5165], ["Zr", 0.5488, 0.765, 0.5256], ["O", 0.0479, 0.5811, 0.5184], ["Zr", 0.009, 0.0423, 0.4492], ["O", 0.2212, 0.3974, 0.5965], ["O", 0.1253, 0.5231, 0.3962], ["O", 0.0526, 0.8018, 0.7586], ["O", 0.4775, 0.3555, 0.5561], ["O", 0.5725, 0.5183, 0.7565], ["O", 0.278, 0.9671, 0.3571], ["O", 0.9998, 0.026, 0.5308], ["O", 0.1062, 0.7683, 0.3951], ["O", 0.5511, 0.2019, 0.2508], ["O", 0.5118, 0.5917, 0.399], ["Zr", 0.3777, 0.9404, 0.5441], ["Zr", 0.1942, 0.7834, 0.3213], ["O", 0.735, 0.6348, 0.4319], ["Sr", 0.8372, 0.6163, 0.6062], ["O", 0.6206, 0.0531, 0.4372], ["Zr", 0.0732, 0.3204, 0.4112], ["Zr", 0.8492, 0.2702, 0.6003], ["O", 0.7958, 0.7109, 0.6962], ["O", 0.425, 0.3106, 0.6943], ["Zr", 0.6785, 0.7224, 0.3699], ["O", 0.2607, 0.4116, 0.396], ["Zr", 0.2242, 0.9481, 0.4343], ["O", 0.7347, 0.9011, 0.5191], ["O", 0.5599, 0.7683, 0.8137], ["O", 0.6086, 0.2483, 0.7325], ["O", 0.4074, 0.7925, 0.6741], ["O", 0.5376, 0.0495, 0.3505], ["Zr", 0.3562, 0.3412, 0.6132], ["O", 0.3221, 0.0009, 0.7332], ["Zr", 0.5858, 0.9582, 0.8298], ["Zr", 0.895, 0.0225, 0.8212], ["O", 0.0447, 0.1162, 0.6182], ["Zr", 0.2365, 0.1463, 0.844], ["O", 0.7839, 0.4323, 0.3204], ["O", 0.2157, 0.1135, 0.4442], ["O", 0.9304, 0.1472, 0.7655], ["Zr", 0.0078, 0.6079, 0.7431], ["O", 0.4771, 0.3227, 0.4478], ["O", 0.745, 0.2377, 0.5243], ["Zr", 0.4797, 0.6835, 0.6424], ["O", 0.0563, 0.1538, 0.3819], ["O", 0.3871, 0.8394, 0.8034], ["Zr", 0.7303, 0.0651, 0.4982], ["O", 0.6469, 0.0405, 0.7663], ["O", 0.0401, 0.4617, 0.7374], ["O", 0.9364, 0.2918, 0.354], ["O", 0.8421, 0.4264, 0.5814], ["O", 0.2382, 0.9973, 0.5303], ["O", 0.9311, 0.5726, 0.4352], ["Zr", 0.0751, 0.2346, 0.5532], ["O", 0.217, 0.7239, 0.7297], ["Zr", 0.9874, 0.129, 0.6935], ["O", 0.059, 0.0923, 0.8576], ["O", 0.7378, 0.338, 0.4229], ["Zr", 0.8363, 0.9429, 0.5908], ["Zr", 0.5946, 0.4993, 0.474], ["O", 0.0914, 0.2422, 0.4775], ["Zr", 0.906, 0.6238, 0.2858], ["O", 0.8199, 0.4887, 0.7428], ["Zr", 0.5709, 0.1868, 0.411], ["O", 0.5285, 0.0545, 0.873], ["O", 0.5461, 0.602, 0.5125], ["O", 0.3356, 0.7386, 0.3716], ["O", 0.0077, 0.681, 0.6714], ["O", 0.8435, 0.6932, 0.3389], ["Sr", 0.311, 0.2561, 0.3638], ["O", 0.6538, 0.4249, 0.6372], ["O", 0.4114, 0.0791, 0.4526], ["O", 0.0658, 0.7823, 0.2742], ["O", 0.2363, 0.2136, 0.5496], ["O", 0.6377, 0.8653, 0.3602], ["Sr", 0.8391, 0.0635, 0.3532], ["O", 0.7392, 0.5275, 0.2401], ["Zr", 0.9109, 0.4317, 0.3749], ["Zr", 0.3715, 0.4348, 0.7339], ["O", 0.8294, 0.8555, 0.7879], ["Zr", 0.3459, 0.5949, 0.4127], ["O", 0.6422, 0.7877, 0.6034], ["O", 0.5589, 0.7394, 0.7166], ["O", 0.3587, 0.5461, 0.7886], ["O", 0.4794, 0.4126, 0.2919], ["O", 0.2728, 0.8303, 0.4711], ["O", 0.83, 0.9871, 0.6666], ["Zr", 0.6298, 0.3113, 0.5754], ["O", 0.6756, 0.2054, 0.6265], ["Zr", 0.6339, 0.4073, 0.7138], ["O", 0.0248, 0.584, 0.3219], ["Zr", 0.2342, 0.7875, 0.6486], ["O", 0.4582, 0.508, 0.653], ["O", 0.2778, 0.1519, 0.6336], ["O", 0.9497, 0.2724, 0.6657], ["Zr", 0.1329, 0.6486, 0.4496], ["Zr", 0.8665, 0.4254, 0.4971], ["O", 0.1484, 0.5775, 0.6346], ["H", 0.6787, 0.6661, 0.2694], ["H", 0.5084, 0.5027, 0.2927], ["H", 0.7115, 0.5411, 0.2068], ["H", 0.3092, 0.1801, 0.2516], ["H", 0.5104, 0.6981, 0.8364], ["H", 0.4551, 0.0632, 0.8693], ["H", 0.4414, 0.3488, 0.8893], ["H", 0.1231, 0.6212, 0.8387]]}, "definitions": "The barrier for holes is the channel's valence edge less the insulator's, and that for electrons is the insulator's conduction edge less the channel's. By our own rule, the glass's valence edge passes over one filled level for every 20 anions, which in oxides usually puts it 0.2 to 0.7 eV under the highest, and with nitrogen can put it further. Its conduction edge passes over up to as many empty levels that are spread over fewer than ten atoms.", "run_times": ["r²SCAN and HSE06 on the channel in our DFT code, 2 runs (3 to 12 atoms): 17 to 235 s each on 16 vCPUs (AMD EPYC, Intel Xeon).", "melt, quench and vibrations of the glass with PET-MAD, 6 runs (99 atoms): 1,407 to 3,397 s each on 4 vCPUs (AMD EPYC).", "r²SCAN relaxation of the glass in our DFT code, 6 runs (99 atoms): 95 to 653 s each on 16 vCPUs (AMD EPYC, Intel Xeon).", "levels of the glass in our DFT code, once with HSE06 and twice with dielectric-dependent PBE0, 6 runs (99 atoms): 239 to 383 s each on 16 vCPUs (AMD EPYC, Intel Xeon).", "melt and quench of the film with PET-MAD, 16 runs (148 atoms): 1,326 to 3,164 s each on 4 vCPUs (AMD EPYC, Intel Xeon).", "relaxation of the sheet on the film with PET-MAD and D3, 16 runs (184 atoms): 489 to 826 s each on 4 vCPUs (AMD EPYC).", "r²SCAN+rVV10 relaxation of the stack in our DFT code, 16 runs (184 atoms): 128 to 544 s each on 16 vCPUs (AMD EPYC, Intel Xeon)."]}